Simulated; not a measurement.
{"step": "Ta(N(CH3)2)(NH2)* → Ta(N(CH3)2)* + NH2*", "face": "ε-TaN(10-11)", "about": "Part of a network of reactions for the thermal atomic layer deposition of TaN on itself. The slab was cut from the crystal at rev-vdW-DF2's lattice (a = 5.210, c = 2.913 Å), and is 9.2 Å thick, with its lowest 58% of atoms held and N outermost. In rev-vdW-DF2 it had the lowest surface energy of 12 endings with the film's own formula, of 4 low-index faces that aren't polar, each in its smallest cell. In rev-vdW-DF2's tests of this slab with Cl, CO and an adatom, a finer k-mesh than the energies' moved an energy of adsorption by up to 0.02 eV (0.7%), a wider cell (where the site was the same) by 0.006 eV (0.3%), and more held layers by 0.03 eV (1.1%), where the percentages are of those energies' mean size. Vibrations are taken on a rigid slab, so by the reduced mass the stretch of a bond to one of its N, other than H's, can be a quarter or more too low. The film is taken to be this form of the crystal, though it may grow in another, or be amorphous.", "method": "Plane-wave PAW DFT in our DFT code. rev-vdW-DF2 made the structures and vibrations, from starts that learned potentials proposed, and r²SCAN+rVV10, optB88-vdW and RPBE are single points on those structures. optB88-vdW is close kin to rev-vdW-DF2, so their agreement shows little, and RPBE has no dispersion, so it binds large fragments too weakly. A star marks what is adsorbed. Each fragment is alone in its cell on a clean face, where a film that grows is crowded and rough. Energies are electronic, with no zero-point energy unless they say so. The slab is Ta48N48, with its lowest 56 atoms held, in a cell of 1.12 nm² by 27.5 Å, with a dipole correction. Its k-mesh is 2×2 shifted for structures and 3×3 shifted for energies, which are extrapolated from a Gaussian smearing of 0.2 eV. Each energy had a search for lower electronic states. rev-vdW-DF2's also tested for a magnet, and the other methods have spin only where it found one. Wavenumbers are with the slab held still, so by the reduced mass the stretch of a bond to one of its atoms is too low, by up to about half where that atom is much the lighter. Reactants and products are each at their lowest found, and apart, from runs that aren't among those timed here. Atoms count as bonded within 1.22 times the sum of their covalent radii plus 0.1 Å, and hollows of different stacking aren't told apart.", "search": "The learned potential PET-MAD began 18 scans and 40 guesses with the bonds half made, and refined the lowest, which it also tried at 24 other places. Another learned potential climbed from 32 copies of the lowest tops. DFT tried 4 of the lowest paths, and a lower one may exist. Moves between sites and conformers are taken to be faster than the step. One calculator jumped between all these structures, which is the likely cause of any warning on its trajectory's energy.", "known_errors": ["Against 15 barriers of small molecules on Ru, Rh, Ir and NiAl, derived from measurements (three are those of functionals that match molecular beams, one of them RPBE), the mean absolute error was 0.41 eV (46% of the mean size) in rev-vdW-DF2, 0.50 (55%) in r²SCAN+rVV10, 0.35 (39%) in optB88-vdW and 0.16 (18%) in RPBE. On average rev-vdW-DF2 put the 7 from the gas 0.56 eV (77%) too low, the 5 splittings on the surface 0.29 eV (31%) too low and the 3 recombinations 0.28 eV (22%) too high. In rev-vdW-DF2, 29 differences between them of over 0.2 eV (0.87 on average) were 58% off, and 86% had the right sign. So rev-vdW-DF2 missed our pass mark (0.2 eV and 25%, with differences under 50% off and 85% right in sign). RPBE met it. Trends between faces are barely tested. No measured case had a halogen, a precursor or a large ligand, or was on Mo or a silicide.", "In all 26 whole reactions that were checked against tabulated enthalpies (of metal halides, carbonyls and RuO₄), all four methods put the way from the gaseous precursor to the film too far uphill, by a mean 1.6 to 1.9 eV a molecule (47% to 57% of the mean size). Their spread doesn't show this error, and how it's shared among the steps is unknown.", "A random 162 steps were searched again on PET-MAD alone, about three times as hard and from another seed. In rev-vdW-DF2 its top was over 0.1 eV lower (about 14% of a typical barrier) in 24, and that much higher in 11. Only 10 of the lower ones were converged saddles that lead to the products, and those were at most 0.5 eV lower.", "As a test of the program alone, VASP made r²SCAN+rVV10 single points on the same structures for 1099 steps of smaller fragments without spin. Its barriers differed from our DFT code's by a mean 0.004 eV (0.6% of their mean size), and by at most 0.03."], "outcome": "The top is a saddle that was converged on DFT's forces, with a negative curvature along its mode. DFT relaxations from its two sides gave the structures before and after it. Those could stop at 0.05 eV/Å, so either may be a shelf and no true minimum.", "top_above_the_reactants_eV": {"rev-vdW-DF2": 0.83, "r²SCAN+rVV10": 0.89, "optB88-vdW": 0.81, "RPBE": 0.79, "range": "0.10 eV, 12% of their mean size (0.08 eV without RPBE)"}, "reaction_energy_eV": {"rev-vdW-DF2": -0.02, "r²SCAN+rVV10": -0.07, "optB88-vdW": -0.01, "RPBE": -0.4, "range": "0.39 eV, 312% of their mean size (0.06 eV without RPBE)", "signs": "too near zero to tell"}, "rates": {"about": "By transition-state theory, at kT/h over the highest in free energy of the top and the two sides, with no tunnelling, diffusion or count of equivalent paths. Where two fragments meet, a constant is per site, and is to be multiplied by both coverages. The adsorbate's atoms vibrate harmonically on a rigid slab, with imaginary modes and those under 50 cm⁻¹ raised to that, which understates the entropy of what is loosely bound.", "°C": [200, 300, 400], "forward": {"rev-vdW-DF2_zero_point_change_to_the_top_eV": -0.04, "rev-vdW-DF2_prefactor_over_the_top_at_300_°C_per_s": "6.1e+12", "log10_rate_constant_per_s": {"rev-vdW-DF2": [4.3, 5.8, 6.9], "r²SCAN+rVV10": [3.7, 5.3, 6.5], "optB88-vdW": [4.6, 6.1, 7.1], "RPBE": [4.8, 6.2, 7.2], "range": [1.1, 0.9, 0.7], "range_without_RPBE": [0.9, 0.8, 0.6]}}, "backward": {"rev-vdW-DF2_zero_point_change_to_the_top_eV": -0.05, "rev-vdW-DF2_prefactor_over_the_top_at_300_°C_per_s": "4.5e+11", "log10_rate_constant_per_s": {"rev-vdW-DF2": [3.0, 4.5, 5.6], "r²SCAN+rVV10": [1.9, 3.6, 4.8], "optB88-vdW": [3.5, 4.9, 5.9], "RPBE": [-0.5, 1.6, 3.1], "range": [4.0, 3.3, 2.8], "range_without_RPBE": [1.6, 1.3, 1.1]}}}, "in_rev-vdW-DF2": {"apart": {"Ta(N(CH3)2)(NH2)*": "Ta to 1 N and 4 Ta; N to 1 Ta (×2)", "Ta(N(CH3)2)*": "Ta to 2 N and 4 Ta", "NH2*": "N to 2 Ta"}, "along_the_path": {"before": {"eV_against_the_top_on_the_structures_mesh": -0.84, "parting_Ta1–N11_Å": 2.19, "bonded": "Ta to 1 N and 4 Ta; N to 1 Ta (×2)"}, "top": {"eV_against_the_top_on_the_structures_mesh": 0.0, "parting_Ta1–N11_Å": 3.26, "bonded": "Ta to 1 N and 4 Ta; N to 1 Ta (×2)"}, "after": {"eV_against_the_top_on_the_structures_mesh": -0.47, "parting_Ta1–N11_Å": 4.15, "bonded": "Ta to 1 N and 4 Ta; N to 1 Ta; N to 2 Ta"}}, "at_the_top": {"bonds_to_the_slab_Å": {"Ta1–N(s)": [2.18], "Ta1–Ta(s)": [2.68, 2.85, 3.0, 3.0], "N6–Ta(s)": [2.2], "N11–Ta(s)": [2.05]}, "own_bonds_Å": {"Ta1–N6": 2.16, "C2–N6": 1.48, "Ta1–C7": 2.56, "N6–C7": 1.46, "Ta1–H8": 2.11, "C7–H8": 1.16}, "bader_charge_e": -0.44, "bader_charges_e": {"Ta1": 0.65, "C2": 0.3, "N6": -1.18, "C7": 0.25, "N11": -1.25}, "work_function_eV": {"clean": 4.28, "with_it": 3.2}, "d_band_centre_of_the_bonded_atoms_when_clean_eV": 0.9, "largest_move_of_a_slab_atom_Å": 0.31, "wavenumbers_cm-1": "145i 83 96 110 140 161 167 179 205 258 283 322 419 464 503 537 556 599 874 1011 1070 1105 1119 1168 1283 1389 1418 1429 1441 1483 1537 2328 2890 2943 2944 3008 3049 3377 3478", "structure_Å": "Ta1 0.00 0.00 1.10; C2 0.78 2.58 2.68; H3 0.48 3.57 3.05; H4 0.86 1.89 3.55; H5 1.76 2.68 2.20; N6 -0.20 2.07 1.70; C7 -1.46 1.70 2.33; H8 -1.77 0.62 2.07; H9 -1.41 1.77 3.43; H10 -2.33 2.25 1.94; N11 -1.00 -3.10 1.34; H12 -0.50 -3.57 2.09; H13 -1.98 -2.96 1.58; Ta(s) 1.18 0.09 -1.30; Ta(s) -2.17 0.05 -0.75; Ta(s) -0.10 2.57 -0.44; Ta(s) -0.20 -2.55 -0.47; N(s) 1.43 -1.41 0.23"}}, "run_times": ["a search for a fragment's poses with the learned potential PET-MAD (109 atoms): 895 s on 16 vCPUs (AMD EPYC).", "a search for a step's saddles with the learned potential PET-MAD (109 atoms): 678 s on 16 vCPUs (Intel Xeon).", "rev-vdW-DF2 search for a saddle and its ends in our DFT code, with the learned potential PET-MAD choosing the steps, 2 runs (109 atoms): 1,271 to 4,910 s each on 16 vCPUs (AMD EPYC, Intel Xeon).", "rev-vdW-DF2 relaxation of a slab in our DFT code (96 atoms): 72 s on 16 vCPUs (AMD EPYC).", "rev-vdW-DF2 single point on a slab in our DFT code, with a search for lower electronic states, 3 runs (96 to 109 atoms): 88 to 674 s each on 16 vCPUs (AMD EPYC, Intel Xeon).", "r²SCAN+rVV10 single point on a slab in our DFT code, with a search for lower electronic states, 2 runs (96 to 109 atoms): 280 to 1,137 s each on 16 vCPUs (AMD EPYC, Intel Xeon).", "optB88-vdW single point on a slab in our DFT code, with a search for lower electronic states, 2 runs (96 to 109 atoms): 127 s each on 16 vCPUs (AMD EPYC, Intel Xeon).", "RPBE single point on a slab in our DFT code, with a search for lower electronic states, 2 runs (96 to 109 atoms): 94 to 103 s each on 16 vCPUs (AMD EPYC, Intel Xeon).", "searches for saddles and their ends with a learned potential, and not DFT (109 atoms): 38 s on one shared H100.", "rev-vdW-DF2 force constants of an adsorbate by finite differences in our DFT code, 3 runs (109 atoms): 696 to 1,618 s each on 16 vCPUs (AMD EPYC, Intel Xeon)."]}